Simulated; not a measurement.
{"property": "core-level binding energies and their shifts (XPS)", "surface": "bare amorphous InGaZnO₄", "species": "BF3 (boron trifluoride), adsorbed whole. Its B is bonded to 1 O of the surface; 1 of its F is bonded to 1 Zn of the surface.", "structure_from": "r²SCAN+rVV10 in our DFT code relaxed it, after a search with a learned potential. It's the lowest structure found in which the adsorbate stays whole, and its reactions, which may lead lower, weren't searched for. In that functional it lies at -1.90 eV from the clean slab and the free adsorbate.", "series": ["Core levels after adsorption of the compounds MF3 on bare amorphous InGaZnO₄, changing the central atom M"], "slab": "The slab was cut from a glass that the learned potential PET-MAD-S 1.6 quenched from the melt, and that r²SCAN+rVV10 relaxed to zero stress. Its lower part is held, and carries three split water molecules. That potential placed the water, and annealed the slab, and r²SCAN+rVV10 then chose among several forms. Here its cell has 51 O, 12 Zn, 12 In, 12 Ga, 6 H, B and 3 F in all, on 1.16 nm², which makes 0.86 of the added species per nm². This is one patch of 1.2 nm² of one glass, whose sites differ from each other and from other patches'.", "definition": "A binding energy is the energy that takes one electron out of that atom's core shell, with the other electrons relaxed and the nuclei held, as in the main line of an X-ray photoelectron spectrum (XPS). It counts from the clean face's vacuum level, with the substrate's own lines held where they are on the clean face, as spectra are aligned in practice. A measured spectrum counts from the sample's Fermi level, and so lies several eV lower, so it's the distances between the lines here, the substrate's included, that compare with one. A shift is this line less the other, so that a positive one is a higher binding energy. Its initial-state part is the change in the depth of the shell's Kohn–Sham level without a hole, and its final-state part is the rest, which is negative where the hole is better screened. Satellites, multiplets and vibrations are left out.", "method": "Plane-wave PAW DFT in VASP 6.6.1, in r²SCAN, HSE06 and PBEsol, all on that one structure, with a cutoff of 450 eV, real-space projectors, Gaussian smearing of 0.05 eV, the Γ point, and the Coulomb kernel cut off across the vacuum. The PAW files are O, Zn, In_d, Ga_d, H, B and F. Each energy is the difference of two self-consistent total energies, with and without the hole (ΔSCF). The hole is spherical and has no spin, and the rest of the core is frozen. The runs have no spin. The electron leaves the slab. Our own classical correction turns the thin slab, with a hole in every cell, into a thick solid with one hole. It treats the hole as a charge in a layered dielectric (after Komsa and Pasquarello, Phys. Rev. Lett. 110, 095505, 2013), whose permittivity is the slab's own answer to a field in r²SCAN. With a hole the bands' fillings are held, with few or no empty bands, so VASP's warnings of too few bands and of their order are expected. The energy is minimised until a step gains under 3 meV, or for at most 16 steps (twice, if those still gain over 30), in PBEsol from the ground state's orbitals, and then in each other functional from the last one's. That aims at the state which grows out of the ground state, though where the hole pulls an empty level down, electrons can drift into it. Charges are Bader's, from critic2, and count the hole's own. They're only a rough guide to a shift, since a hole makes its atom's basin swell, and the border between two atoms of one element moves easily. So a species' gain of Bader electrons overstates what the hole draws from the slab, most of all where its atom is bonded to the surface. A bond here is a distance within about 0.4 Å of the sum of two covalent radii.", "scale": "The calculation gives only differences, so each functional is made to match one measured line of each element, which no shift depends on: B 1s at 199.98 eV in BCl3 gas (as given by Beach, 1985); F 1s at 694.31 eV in HF gas (as given by Beach, 1985); Zn 2p3/2 at 1021.8 eV from the Fermi level in zinc (as given by the X-Ray Data Booklet), with HSE06 made to match r²SCAN on ZnMe2 gas instead; O 1s at 539.9 eV in H2O gas (as given by Ozaki et al., 2016); Ga 2p3/2 at 1116.4 eV from the Fermi level in gallium (as given by the X-Ray Data Booklet), with HSE06 made to match r²SCAN on GaMe3 gas instead; In 3d5/2 at 443.9 eV from the Fermi level in indium (as given by the X-Ray Data Booklet), with HSE06 made to match r²SCAN on InMe3 gas instead. ", "known_errors": "Our lab check was on OH, water and small molecules on oxides, half of them on TiO₂. r²SCAN missed 14 measured shifts between two lines of one element in one sample by 0.30 eV on average, or 11% of their mean size (HSE06 by 0.31 eV and PBEsol by 0.29 eV), and by 1.1 at most, and had the right sign in 14 of the 14 of 0.2 eV or more. It missed 4 distances between lines of unlike elements by 0.34 eV on average, or 0.16% (HSE06 by 0.26 eV and PBEsol by 0.53 eV), and by 0.5 at most. That met our own marks. It had no case like this one, with such a species on this sort of substrate, so these values' errors may be larger. The scale of Zn, Ga and In is set in a metallic crystal, and carries over to other materials less well. On such scales r²SCAN's binding energies of gases were off from measurements by -0.1 to +0.1 eV for Sn, -1.2 to -0.3 eV for Ti, -1.1 to -0.3 eV for Cr, +0.3 to +0.4 eV for Fe and +0.2 to +0.9 eV for Co (at most 0.3%), and no other element was tested. A distance between such a line and another element's has that error too, and shifts between like compounds should be surer. On the molecules by which we chose the PAW files, r²SCAN's shifts differed on average from those of all-electron PySCF, whose whole core relaxes, by 0.10 eV for B (3%; 5 molecules; 0.12 eV in the final-state part alone), 0.03 eV for F (3%; 8 molecules; 0.01 eV in the final-state part alone), 0.14 eV for Zn (6%; 3 molecules; 0.29 eV in the final-state part alone), 0.03 eV for O (2%; 8 molecules; 0.05 eV in the final-state part alone), 0.04 eV for Ga (2%; 4 molecules; 0.29 eV in the final-state part alone) and 0.04 eV for In (2%; 3 molecules; 0.08 eV in the final-state part alone). In tests on a few insulators and semiconductors, a line moved by 0.03 eV on average and 0.16 at most with the holes twice as far apart, at the same coverage (21 holes, in PBEsol); by 0.03 eV on average and 0.10 at most with a thicker slab (9 holes, in PBEsol); by 0.01 eV on average and 0.08 at most with a finer k-mesh (15 holes, in PBEsol); by 0.03 eV on average and 0.13 at most with a cutoff of 600 eV and exact projectors (9 holes, in r²SCAN). Between our thin slabs of one compound, the distance of the substrate's own lines from each other varies by up to about 0.4 eV (0.7 in SrTiO₃). No shift of a surface species from a free molecule was checked against measurements, and such a one also has the error of the face's vacuum level. The lines are for this coverage, and include the field of the species in the other cells. In three PBEsol tests outside metals, a quarter of the coverage moved a line by 0.14 to 0.37 eV, or 14 to 27% of the species' change to the vacuum level. A line also depends on its structure: bonds 0.02 Å shorter moved one molecule's Hf 4f by 0.22 eV.", "substrate": {"about": "Its own lines are of a hole on one atom near the clean slab's middle, which is only 5 Å under its outermost atoms, moved by their initial-state shifts to the mean of that element's atoms there.", "binding_energy_eV": {"In 3d5/2": {"r²SCAN": 450.38, "HSE06": 450.5, "PBEsol": 450.19}, "Ga 2p3/2": {"r²SCAN": 1123.01, "HSE06": 1123.15, "PBEsol": 1122.76}, "Zn 2p3/2": {"r²SCAN": 1027.16, "HSE06": 1027.3, "PBEsol": 1027.0}, "O 1s": {"r²SCAN": 536.04, "HSE06": 536.05, "PBEsol": 536.09}}, "standard_deviation_of_those_atoms'_levels_in_r²SCAN_eV": {"In": 0.25, "Ga": 0.2, "Zn": 0.23, "O": 0.27}, "electronic_permittivity_in_the_slab's_middle_in_r²SCAN": 4.2, "change_of_the_vacuum_level_from_the_clean_face's_in_r²SCAN_eV": 0.57}, "lines": [{"line": "B 1s", "atom": "B1", "which_is": "B in BF3, bonded to 3 F, and to O of the surface", "atoms_like_it_with_itself": 1, "bond_lengths_ang": {"F": [1.34, 1.36, 1.54], "surface O": [1.49]}, "height_over_the_clean_face's_outermost_heavy_atom_ang": 0.7, "binding_energy_eV": {"r²SCAN": 199.85, "HSE06": 199.81, "PBEsol": 199.67}, "shifts": [{"from": "free BF3's B bonded to 3 F", "eV": {"r²SCAN": -3.06, "HSE06": -3.04, "PBEsol": -3.08}, "initial-state_part_in_r²SCAN_eV": -0.75, "final-state_part_in_r²SCAN_eV": -2.31}], "in_r²SCAN": {"bader_charge_without_and_with_the_hole_e": [2.45, 2.29], "species'_gain_of_bader_electrons_with_the_hole": 0.46, "correction_for_the_hole's_images_already_included_eV": 2.92}}, {"line": "F 1s", "atom": "F2", "which_is": "F in BF3, bonded to B, and to Zn of the surface", "atoms_like_it_with_itself": 1, "bond_lengths_ang": {"B": [1.54], "surface Zn": [2.02]}, "height_over_the_clean_face's_outermost_heavy_atom_ang": 0.0, "binding_energy_eV": {"r²SCAN": 691.74, "HSE06": 691.73, "PBEsol": 691.61}, "shifts": [{"from": "free BF3's F bonded to B", "eV": {"r²SCAN": -3.07, "HSE06": -3.08, "PBEsol": -3.17}, "initial-state_part_in_r²SCAN_eV": -0.57, "final-state_part_in_r²SCAN_eV": -2.5}], "in_r²SCAN": {"bader_charge_without_and_with_the_hole_e": [-0.83, -0.05], "species'_gain_of_bader_electrons_with_the_hole": 0.17, "correction_for_the_hole's_images_already_included_eV": 2.8}}, {"line": "F 1s", "atom": "F3", "which_is": "F in BF3, bonded to B", "atoms_like_it_with_itself": 2, "bond_lengths_ang": {"B": [1.34]}, "height_over_the_clean_face's_outermost_heavy_atom_ang": 1.7, "binding_energy_eV": {"r²SCAN": 691.73, "HSE06": 691.74, "PBEsol": 691.66}, "shifts": [{"from": "free BF3's F bonded to B", "eV": {"r²SCAN": -3.08, "HSE06": -3.07, "PBEsol": -3.13}, "initial-state_part_in_r²SCAN_eV": -1.62, "final-state_part_in_r²SCAN_eV": -1.46}], "in_r²SCAN": {"bader_charge_without_and_with_the_hole_e": [-0.83, 0.01], "species'_gain_of_bader_electrons_with_the_hole": 0.13, "range_of_the_like_atoms'_initial-state_shifts_from_this_one_eV": [0.0, 0.09], "correction_for_the_hole's_images_already_included_eV": 3.09}}, {"line": "Zn 2p3/2", "atom": "Zn4", "which_is": "surface Zn bonded to 3 O, and to F of the species", "atoms_like_it_with_itself": 1, "bond_lengths_ang": {"O": [1.89, 1.96, 2.02], "species F": [2.02]}, "height_over_the_clean_face's_outermost_heavy_atom_ang": -1.6, "binding_energy_eV": {"r²SCAN": 1027.67, "HSE06": 1027.84, "PBEsol": 1027.5}, "shifts": [{"from": "the substrate's own line", "eV": {"r²SCAN": 0.51, "HSE06": 0.54, "PBEsol": 0.5}, "initial-state_part_in_r²SCAN_eV": 0.11, "final-state_part_in_r²SCAN_eV": 0.4}], "in_r²SCAN": {"bader_charge_without_and_with_the_hole_e": [1.35, 1.95], "correction_for_the_hole's_images_already_included_eV": 2.54}}, {"line": "O 1s", "atom": "O5", "which_is": "surface O bonded to 2 Ga, and to B of the species", "atoms_like_it_with_itself": 1, "bond_lengths_ang": {"Ga": [1.9, 1.91], "species B": [1.49]}, "height_over_the_clean_face's_outermost_heavy_atom_ang": -0.3, "binding_energy_eV": {"r²SCAN": 537.84, "HSE06": 537.92, "PBEsol": 537.85}, "shifts": [{"from": "the substrate's own line", "eV": {"r²SCAN": 1.8, "HSE06": 1.88, "PBEsol": 1.76}, "initial-state_part_in_r²SCAN_eV": 0.95, "final-state_part_in_r²SCAN_eV": 0.85}], "in_r²SCAN": {"bader_charge_without_and_with_the_hole_e": [-1.36, -0.82], "correction_for_the_hole's_images_already_included_eV": 2.71}}], "agreement_of_the_functionals": {"shifts_whose_sign_they_agree_on": 5, "shifts_whose_sign_they_disagree_on": 0, "their_mean_span": "0.07 eV, or 3% of the shifts' mean size"}, "clean_face's_top_atoms'_binding_energies_in_r²SCAN_eV": ["Zn bonded to 3 O, 3.0 Å deep: 1027.48", "Zn bonded to 3 O, 1.9 Å deep: 1028.13", "O bonded to Ga and In, 0.0 Å deep: 535.19", "O bonded to 2 Ga and Zn, 3.1 Å deep: 536.43", "O bonded to Zn and 2 Ga, 0.9 Å deep: 537.14", "O bonded to Ga, Zn and In, 2.0 Å deep: 536.06", "O bonded to Ga, Zn and In, 2.1 Å deep: 536.50", "O bonded to 3 Ga, 2.8 Å deep: 535.98", "O bonded to 3 Ga, 1.5 Å deep: 537.15", "O bonded to 2 Ga, 0.4 Å deep: 535.70"], "structure": {"about": "In Å, with z along the outward normal. The atoms with lines are numbered, and the rest of the species and the slab's nearest atoms follow.", "cell_ang": [[10.829, 0.0, 0.0], [0.318, 10.751, 0.0], [0.0, 0.0, 24.0]], "atoms": ["B1 0.00 0.00 0.00", "F2 1.18 0.69 -0.70", "F3 0.53 -0.69 1.03", "Zn4 1.23 1.93 -2.31", "O5 -0.59 -0.91 -1.02", "F -0.89 0.99 0.28", "O 1.57 3.76 -2.62", "Ga 0.53 -2.13 -1.96", "Ga -1.11 0.03 -2.60", "O -0.62 1.73 -2.89", "O 2.55 0.66 -3.19", "O 0.14 -1.15 -3.44", "Zn 3.49 -0.81 -2.16", "O 2.33 -2.09 -1.55", "Ga 2.07 0.36 -4.96", "In 2.83 3.85 -4.37", "O -2.38 -0.58 -3.76", "O 2.15 2.13 -5.50", "Ga 0.46 5.20 -2.95", "Zn 4.57 1.49 -3.01", "O 1.03 6.78 -2.15", "O 4.39 3.33 -3.01", "In -1.41 3.04 -4.38"]}, "run_times": ["the ground state of a slab in VASP, in PBEsol and then r²SCAN and then HSE06, with its answer to a field (97 atoms): 1,155 s on 16 vCPUs (Intel Xeon).", "a core hole of a slab in VASP, in PBEsol and then r²SCAN and then HSE06, 5 runs (97 atoms): 884 to 1,318 s each on 16 vCPUs (AMD EPYC)."]}